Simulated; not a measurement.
{"formula": "IrF3", "space_group": "R-3c", "property": "orbital make-up of the electronic states", "method": {"name": "r²SCAN, with Löwdin's projections of the states", "program": "our DFT code", "known_error": "In our tests on 61 crystals, our DFT code and VASP agreed within 0.05 eV on a centre and 1 point on a share nine times in ten, but another choice of orbitals often changes a share by 10 to 60% of itself, and typically moves a centre by 0.1 eV, or by 0.3 for an early metal's d and 0.7 for a metal's p."}, "notes": ["Our DFT code projects the states on free atoms' orbitals, made orthogonal by Löwdin's method, and our own script averages over energy, so counts and shares are approximate.", "A shell's centre is the mean energy of the middle 80% of its filled states, over all its element's atoms, and its marks are the means around their 10% and 90% points. Its count includes its share of the bonds, so a formally empty shell has one too.", "What a shell has below the lowest energy that is counted, as in the 2s bands of N, O and F, is left out, so its count can be short.", "Energies are from the valence-band top, and states are counted down to −12 eV. A shell may have gaps between its marks, so its centre is a mean and needn't be a level. Weight in a distant band can pull a mark far out, and the centre too.", "The shares of the highest filled and the lowest empty state are means over any states that are degenerate with them. Those within 0.3 eV can differ, since a flatter band nearby can outweigh that state.", "The rest of the states lies in shells that aren't named, such as most elements' outer s, or in no orbital, as between the atoms. Most metals' empty p shells aren't projected on, so their neighbours' counts and shares take in part of that weight.", "These states are calculated without spin–orbit coupling, which would split Ir 5d.", "The remaining notes are on the crystal's structure and ground state.", "In our tests on compounds of Rh, Ir, Pd, Pt or Au with oxygen or a halogen, the gap in r²SCAN was typically 30 to 50% narrower than HSE06's, which may itself be too wide."], "structure": {"cell": {"a": 4.942, "c": 13.718}, "sites": [["Ir", "6b", 0, 0, 0], ["F", "18e", 0.3302, 0, 0.25]], "relaxed_in": "r²SCAN", "starting_structure": "a measured one from the Crystallography Open Database"}, "values": {"filled_shells": {"Ir 5d": {"electrons_per_atom": 6.9, "centre_eV": -2.32, "lower_mark_eV": -7.8, "upper_mark_eV": -0.4}, "F 2p": {"electrons_per_atom": 5.5, "centre_eV": -6.08, "lower_mark_eV": -8.2, "upper_mark_eV": -3.8}}, "shares_within_0.3_eV_of_the_valence_band_top_percent": {"Ir 5d": 74, "F 2p": 25, "the rest": 1}, "shares_within_0.3_eV_of_the_conduction_band_bottom_percent": {"Ir 5d": 74, "F 2p": 19, "the rest": 7}, "shares_of_the_highest_filled_state_percent": {"Ir 5d": 72, "F 2p": 26, "the rest": 1}, "shares_of_the_lowest_empty_state_percent": {"Ir 5d": 76, "F 2p": 18, "the rest": 7}}, "ground_state": {"method": "r²SCAN", "program": "our DFT code", "energy_above_hull_meV_per_atom": 0, "magnetic_order": "none"}, "run_times": {"this_property": ["Our DFT code, r²SCAN single point with density of states (8 atoms, 6×6×6 k-mesh, 14×14×14 k-mesh for the density of states): 5 s on 16 vCPUs (AMD EPYC)."]}}